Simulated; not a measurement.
{"formula": "MgSn(SO4)3", "space_group": "R3c", "property": "phonon spectrum", "method": {"name": "harmonic phonons by finite displacements in r²SCAN", "program": "Our DFT code for the forces and phonopy 4.13 for the interpolation, with our own scripts for the force constants and sums", "known_error": "In our tests of r²SCAN, 11 of 136 crystals with a measured structure had an imaginary mode, and in 7 crystals whose lowest mode was at 20i to 73i cm⁻¹, VASP's lay within 9 cm⁻¹ of it."}, "notes": ["The force constants are from frozen waves at 4 distinct wavevectors, on a superlattice that is at least 17 Å across.", "The LO–TO splitting is from Born charges and ε∞ found by perturbation theory in our DFT code with r²SCAN.", "The zone's boundary is listed only where a wave doubles the cell.", "The dispersion's lines are in the reciprocal axes of the conventional cell, and run from Γ up to the wave that doubles the primitive cell. A point with * is interpolated, which is least sure for the lowest branches, and can make a real mode imaginary. At ζ = 0 the longitudinal modes have their shift for that direction. Only the lowest and the highest modes are listed, and … stands for the rest.", "A negative frequency is an imaginary one.", "Wavevectors q are in the reciprocal axes of the conventional cell.", "The values leave out spin–orbit coupling.", "The remaining notes are on the crystal's structure and ground state.", "The gap in r²SCAN is typically 20 to 30% too narrow, by our tests."], "caution": "Some of these results are doubtful; see the notes after them.", "values": {"has_imaginary_modes": true, "most_imaginary_frequency_cm-1": -76, "most_imaginary_at": "Γ", "highest_frequency_cm-1": 1382, "optical_frequencies_at_gamma_cm-1": [-76, -24, -24, 61, 61, 70, 96, 96, 99, 107, 109, 109, 126, 126, 130, 136, 136, 136, 150, 150, 152, 166, 166, 171, 181, 181, 185, 195, 195, 211, 231, 231, 232, 291, 291, 310, 320, 320, 322, 329, 331, 331, 350, 354, 354, 422, 422, 433, 433, 433, 436, 441, 441, 453, 453, 455, 455, 565, 565, 574, 575, 582, 582, 596, 596, 614, 614, 616, 617, 648, 656, 656, 672, 672, 680, 942, 942, 1003, 1003, 1005, 1042, 1042, 1056, 1056, 1062, 1094, 1178, 1184, 1184, 1205, 1205, 1219, 1272, 1272, 1277, 1301, 1304, 1304, 1382], "frequencies_at_zone_boundary_cm-1": {"q = (0, 0, 3/2)": [-50, -50, 55, 55, 55, 55, 79, 79, 81, 81, 81, 81, 110, 110, 110, 110, 134, 134, 148, 148, 148, 148, 159, 159, 175, 175, 175, 175, 181, 181, 199, 199, 199, 199, 206, 206, 309, 309, 317, 317, 317, 317, 336, 336, 336, 336, 374, 374, 427, 427, 427, 427, 437, 437, 447, 447, 447, 447, 455, 455, 574, 574, 574, 574, 575, 575, 605, 605, 605, 605, 616, 616, 665, 665, 665, 665, 671, 671, 972, 972, 972, 972, 1050, 1050, 1050, 1050, 1065, 1065, 1133, 1133, 1193, 1193, 1193, 1193, 1259, 1259, 1289, 1289, 1289, 1289, 1365, 1365], "q = (1/2, 0, 1/2)": [-44, -44, 23, 23, 51, 51, 73, 73, 85, 85, 93, 93, 109, 109, 116, 116, 131, 131, 140, 140, 154, 154, 161, 161, 170, 170, 174, 174, 181, 181, 193, 193, 202, 202, 208, 208, 312, 312, 317, 317, 326, 326, 333, 333, 345, 345, 359, 359, 424, 424, 432, 432, 439, 439, 445, 445, 448, 448, 455, 455, 569, 569, 574, 574, 580, 580, 603, 603, 608, 608, 616, 616, 659, 659, 664, 664, 674, 674, 971, 971, 974, 974, 1048, 1048, 1050, 1050, 1064, 1064, 1127, 1127, 1192, 1192, 1212, 1212, 1250, 1250, 1287, 1287, 1291, 1291, 1366, 1366], "q = (0, 1/2, 1)": [-34, 28, 41, 48, 50, 57, 60, 67, 69, 75, 86, 98, 101, 106, 107, 115, 120, 124, 127, 130, 136, 143, 145, 161, 164, 170, 170, 178, 181, 182, 185, 202, 228, 232, 232, 256, 291, 298, 305, 313, 323, 326, 337, 338, 345, 351, 352, 356, 423, 425, 426, 430, 440, 440, 447, 447, 448, 450, 450, 455, 565, 571, 572, 579, 579, 582, 596, 606, 611, 612, 613, 617, 658, 660, 666, 668, 670, 671, 942, 997, 997, 1002, 1030, 1035, 1044, 1056, 1059, 1064, 1109, 1130, 1191, 1202, 1202, 1209, 1241, 1260, 1272, 1300, 1301, 1302, 1352, 1370]}, "dispersion_cm-1": {"(ζ, 0, 0)": {"ζ = 0": [-76, -24, -22, 0, 0, 0, 61, 62, 70, 96, 96, 99, 107, 109, 109, 126, 128, "…", 1277, 1301, 1304, 1345, 1382], "ζ = 3/4*": [-56, -20, 36, 44, 52, 58, 60, 67, 80, 84, 89, 98, 104, 108, 112, "…", 1289, 1290, 1302, 1358, 1371], "ζ = 3/2": [-34, 28, 41, 48, 50, 57, 60, 67, 69, 75, 86, 98, 101, 106, 107, "…", 1300, 1301, 1302, 1352, 1370]}, "(ζ, ζ, 0)": {"ζ = 0": [-76, -24, -22, 0, 0, 0, 61, 62, 70, 96, 96, 99, 107, 109, 109, 126, 128, "…", 1277, 1301, 1304, 1345, 1382], "ζ = 1/3*": [-44, -38, 27, 36, 40, 54, 59, 69, 80, 84, 92, 94, 108, 111, 118, "…", 1289, 1295, 1301, 1364, 1364], "ζ = 1/2": [-34, 28, 41, 48, 50, 57, 60, 67, 69, 75, 86, 98, 101, 106, 107, "…", 1300, 1301, 1302, 1352, 1370]}, "(0, 0, ζ)": {"ζ = 0": [-76, -24, -24, 0, 0, 0, 61, 61, 70, 96, 96, 102, 107, 109, 109, 126, 126, 131, 136, 136, 136, 150, 150, 161, "…", 1272, 1272, 1283, 1304, 1304, 1343, 1382], "ζ = 3/4*": [-69, -7, 25, 25, 45, 45, 60, 60, 63, 98, 98, 98, 106, 106, 117, 126, 126, 137, 138, 138, 138, 149, 149, "…", 1276, 1277, 1277, 1300, 1300, 1350, 1378], "ζ = 3/2": [-50, -50, 55, 55, 55, 55, 79, 79, 81, 81, 81, 81, 110, 110, 110, 110, 134, 134, 148, 148, 148, 148, 159, 159, 175, 175, 175, 175, 181, 181, 199, 199, 199, 199, 206, 206, 309, 309, 317, 317, 317, 317, 336, 336, 336, 336, "…", 1133, 1133, 1193, 1193, 1193, 1193, 1259, 1259, 1289, 1289, 1289, 1289, 1365, 1365]}}, "density_of_states": {"bin_width_cm-1": 100, "percent_of_modes": [10, 20, 5, 11, 12, 7, 11, 0, 0, 4, 6, 4, 7, 3], "percent_imaginary": 2.0}, "mean_frequency_cm-1": null, "zero_point_energy_meV_per_atom": null, "vibrational_entropy_J_per_K_mol_atoms": null, "isochoric_heat_capacity_J_per_K_mol_atoms": null}, "structure": {"cell": {"a": 8.653, "c": 21.857}, "sites": [["Mg", "6a", 0, 0, -0.0047], ["Sn", "6a", 0, 0, 0.208], ["S", "18b", -0.004, 0.2895, 0.1026], ["O", "18b", 0.0249, 0.1915, 0.7677], ["O", "18b", 0.0038, 0.1944, 0.0496], ["O", "18b", 0.1523, 0.4502, 0.8268], ["O", "18b", 0.1534, 0.4625, 0.109]], "relaxed_in": "r²SCAN", "starting_structure": "a calculated one from the Materials Project"}, "ground_state": {"method": "r²SCAN", "program": "our DFT code", "energy_above_hull_meV_per_atom": 0, "magnetic_order": "none"}, "notes_on_the_results": {"notes": ["There are imaginary modes at 4 of the 4 wavevectors that were calculated. The lowest calculated mode is 76i cm⁻¹ at Γ. It has 99% of its kinetic energy on O, and moves the atoms mostly perpendicular to c. O moves furthest. So the crystal would distort at 0 K, unless zero-point motion prevents it. Heat can make such a structure stable, which harmonic phonons can't show.", "The optical frequencies at Γ are without the shift of the longitudinal modes, which takes none above the highest.", "The sums over the modes don't count as values, since they need every mode to be real. With every imaginary mode, which is 2.0% of all, taken as a real one of the same size, the sums over the zone give a mean frequency of 516 cm⁻¹, a zero-point energy of 95.9 meV per atom, and at 298 K an entropy of 18.7 and a heat capacity of 15.9 J/(K·mol of atoms). The lowest gap in the spectrum runs from 256 to 291 cm⁻¹."]}, "run_times": {"this_property": ["Our DFT code, r²SCAN single point (34 atoms, 4×4×4 k-mesh): 41 s on 4 vCPUs (AMD EPYC).", "Our DFT code, r²SCAN single point, 153 runs: from 19 s (34 atoms, 4×4×4 k-mesh) to 1.8 min (68 atoms, 32 k-points) on 16 vCPUs, summing to 1.7 h.", "Our DFT code, r²SCAN DFPT permittivity and Born charges with their ground state (34 atoms, 3×3×3 k-mesh, further k-points of its own for the field's response): 27 s on 16 vCPUs (AMD EPYC).", "phonopy, phonon spectrum and thermal properties from given force constants (34 atoms): 10 s on 4 vCPUs (AMD EPYC).", "phonopy, phonon density of states from given force constants (34 atoms): 5 s on 4 vCPUs (AMD EPYC).", "phonopy, phonon dispersion from given force constants (34 atoms): 2 s on 4 vCPUs (AMD EPYC).", "Together these used 28 vCPU-hours."]}}